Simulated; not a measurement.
{"formula": "NaPuMoO4(SO4)", "space_group": "I-4", "property": "Bader charges", "method": {"name": "r²SCAN+U (U = 1 eV on Pu and 2.7 eV on Mo), with Bader's analysis of the density", "program": "our DFT code", "known_error": "In our tests on over 100 crystals, our DFT code's and VASP's mean charges of an element differed by 0.01 e in the median, and by about 0.3 e at most, in perchlorates, where our DFT code's match a calculation with all the electrons."}, "notes": ["Sites are numbered by element in the order of the structure's list, and are given only where an element's atoms differ by 0.05 e or more.", "A Bader charge is not an oxidation state: in a salt it's usually smaller, and in an alloy it also counts how the atoms share the space.", "Our own script averages the atoms' charges, and gives any maximum of the density on a bond between two like atoms of a non-metal or metalloid to those atoms.", "The values leave out spin–orbit coupling.", "The remaining notes are on the crystal's structure and ground state.", "With spin–orbit coupling a gap in r²SCAN+U is usually too narrow, so it needn't be nearer the real one than the gap without.", "r²SCAN+U can choose the wrong magnetic order, or give one to a crystal that really has none."], "caution": "The crystal's structure or ground state is in some doubt; see the notes after the results.", "structure": {"cell": {"a": 5.125, "c": 11.687}, "sites": [["Na", "2a", 0, 0, 0], ["Pu", "2c", 0, 0.5, 0.25], ["Mo", "2b", 0, 0, 0.5], ["S", "2d", 0, 0.5, 0.75], ["O", "8g", 0.1264, 0.2598, 0.4167], ["O", "8g", 0.1296, 0.7023, 0.8213]], "relaxed_in": "r²SCAN+U (U = 1 eV on Pu and 2.7 eV on Mo)", "starting_structure": "a calculated one from the Open Quantum Materials Database"}, "values": {"mean_charges_e": {"Na": 0.91, "Pu": 2.31, "Mo": 2.8, "S": 4.07, "O": -1.26}, "charges_of_unlike_sites_e": {"O1": -1.09, "O2": -1.44}, "mean_basin_volumes_Å3": {"Na": 8.7, "Pu": 17.9, "Mo": 9.9, "S": 3.3, "O": 14.2}}, "ground_state": {"method": "r²SCAN+U", "program": "our DFT code", "energy_above_hull_meV_per_atom": 0, "magnetic_order": "ferromagnetic", "kind_of_order_is_decided_in_this_method": false}, "notes_on_the_results": {"notes": ["The remaining notes are on the crystal's structure and ground state.", "The ground state's moments on plutonium are the spins alone, without the orbital moments that spin–orbit coupling brings. The real moments on plutonium, and their order, may be quite different, or they may vanish.", "The magnetic order is undecided, since the lowest states are too close to rank with confidence.", "The gap depends on the order: in r²SCAN+U and on the same k-points, another state, with opposed spins and no net moment, has a gap that is 0.15 eV wider.", "An order of the f orbitals strains the crystal by up to 0.4% and shifts atoms by up to 0.02 Å, which is averaged out in the structure that is given."]}, "run_times": {"this_property": ["Our DFT code, r²SCAN+U single point with Bader charges (12 atoms, 256 k-points, spin-polarised): 28 s on 16 vCPUs (AMD EPYC)."]}}